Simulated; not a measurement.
{"material": "amorphous Si₆₀La₄₀ oxide", "family": "silicate glasses and oxynitrides", "design": {"base": "Si", "second": "La", "second_percent": 40, "third": null, "third_percent": 0, "fourth": null, "fourth_percent": 0, "nitrogen": 0}, "nominal_atomic_percent": {"La": 14.29, "O": 64.29, "Si": 21.43}, "method": "One cell of this glass, which learned potentials quenched from the melt and DFT then relaxed. One cell's values scatter about the glass's. Springs kept the hot anions from pairing. So fast a quench leaves more disorder than a real glass has, and the composition may really crystallise or unmix. VASP then calculated the cells in r²SCAN+rVV10 at one k-point, without spin. A cell counts as relaxed if no force is over 0.15 eV/Å. A learned potential proposes how the ions follow a strain or a field, and directions in which it slides are pinned. That can leave one cell's modulus a fifth too high. The moduli are Voigt's averages, an upper bound. Neighbours are counted within 1.32 times the cation's usual distance to its three nearest anions, and their means are over the cations. The mean bond length averages each kind of bond's median. The formation energy is from the elements' crystals and molecules, whose runs had their own cutoff and k-meshes, with no correction. The electrons' responses are plain r²SCAN's. The spectrum is of independent electrons on a finer mesh, with the empty bands raised by HSE06's shift. Tauc's line is fitted where α is 30,000 to 200,000 per cm, and no gap is given where it ends well below the cells' lowest transitions. The index is at 633 nm, from ε∞ in a finite field, with that spectrum's dispersion.", "check_against_measurements": {"summary": "Against measurements on dense films and bulk glasses of oxides and oxynitrides, this method's mean error, and its root-mean-square error in a change, were: density 1% low and 5% (45 cases); Young's modulus 18% low and 21% (29 cases); index 1% high and 3% (34 cases); dielectric constant κ 3% low and 37% (76 cases); Tauc gap 13% low and 23% (31 cases, and 1 with no value). Over amorphous materials of all sorts, they were 1% high and 2% for 50 bond lengths, and 1% high and 13% for 53 coordination numbers. No formation energy or thermal conductivity was compared.", "properties": {"density": {"bar": "met", "least_change_taken_as_resolved": "12%"}, "Young's modulus": {"bar": "missed, with an error in a change of 21% (23% among films), against a bar of 11% and 64% for predicting no change", "least_change_taken_as_resolved": "26%"}, "refractive index": {"bar": "missed, with an error in a change of 4.1% among films, against a bar of 3.5% and 19% for predicting no change", "least_change_taken_as_resolved": "7%"}, "dielectric constant κ": {"bar": "missed, with an error in a change of 37% (45% among films), against a bar of 15% and 90% for predicting no change", "least_change_taken_as_resolved": "57%"}, "Tauc gap": {"bar": "missed, with an error in a change of 23%, against a bar of 9% and 39% for predicting no change", "least_change_taken_as_resolved": "26%"}, "mean bond length": {"bar": "missed, with an error in a change of 2.7% among films, against a bar of 2% and 22% for predicting no change", "least_change_taken_as_resolved": "4%"}, "mean coordination number": {"bar": "missed, with an error in a change of 13% (15% among films), against a bar of 10% and 69% for predicting no change", "least_change_taken_as_resolved": "17%"}}}, "known_limit": "In the comparison with measurements, five of nine films with much La or Zr had a calculated κ of 1.6 to 1.8 times the measured one, though two of LaLuO₃ had a third too little. So a rise in κ that comes from adding either may not be real.", "atoms_in_the_cell": {"La": 14, "O": 63, "Si": 21}, "density_g_per_cm3": 4.163, "youngs_modulus_gpa": 73.721, "mean_coordination": 5.343, "mean_bond_length_angstrom": 2.129, "formation_energy_ev_per_atom": -3.32, "static_dielectric_constant": 12.882, "refractive_index": 1.74, "tauc_gap_ev": 6.472, "bulk_modulus_gpa": 49.431, "shear_modulus_gpa": 29.455, "electronic_dielectric_constant": 2.977, "hse06_gap_between_levels_at_gamma_ev": 5.889, "failures": [], "structure_from_the_learned_potential": {"cubic_cell_side_angstrom": 11.248, "positions_angstrom": {"La": [[4.577, 6.924, 11.199], [5.568, 1.498, 7.953], [11.027, 10.131, 5.399], [7.481, 4.946, 6.321], [0.702, 5.151, 4.816], [0.324, 6.534, 10.961], [7.131, 8.9, 6.301], [9.302, 1.203, 7.397], [3.189, 0.206, 11.172], [7.674, 4.686, 10.263], [10.05, 10.804, 1.304], [8.396, 9.6, 9.574], [1.915, 1.837, 7.351], [5.169, 2.864, 1.519]], "O": [[0.718, 7.651, 4.511], [8.396, 6.935, 7.698], [10.589, 5.675, 8.665], [0.122, 0.713, 6.602], [7.939, 11.247, 0.242], [3.833, 6.116, 4.306], [3.451, 0.874, 2.214], [1.645, 7.278, 8.669], [5.704, 6.712, 6.232], [2.303, 8.104, 11.201], [9.334, 3.874, 1.536], [4.753, 4.342, 5.953], [9.261, 6.177, 0.156], [10.19, 3.688, 10.293], [6.156, 4.322, 8.286], [8.865, 10.029, 7.27], [8.215, 2.359, 3.332], [0.745, 10.483, 11.166], [0.701, 7.847, 1.873], [10.162, 0.081, 9.453], [8.96, 8.764, 0.559], [2.353, 4.912, 2.52], [5.45, 1.096, 10.924], [2.618, 9.808, 2.031], [4.579, 9.378, 10.57], [10.684, 1.681, 0.876], [7.66, 7.059, 2.155], [1.535, 0.989, 9.479], [4.251, 1.696, 5.671], [0.118, 3.2, 7.856], [7.465, 1.031, 9.176], [3.917, 8.431, 8.151], [10.633, 8.253, 9.661], [3.354, 7.363, 2.178], [6.278, 9.43, 8.504], [2.466, 5.465, 11.208], [3.025, 6.398, 6.606], [4.098, 11.079, 8.645], [7.368, 2.674, 0.106], [10.93, 7.889, 7.126], [0.554, 4.133, 0.938], [2.339, 3.474, 5.46], [3.843, 3.132, 8.594], [3.009, 2.93, 0.655], [10.028, 5.562, 6.144], [8.151, 4.912, 3.681], [3.993, 5.915, 8.914], [6.255, 0.93, 3.981], [8.804, 3.792, 8.165], [10.501, 3.684, 3.949], [7.437, 2.372, 5.945], [8.021, 7.252, 4.809], [0.979, 9.922, 8.439], [6.965, 7.144, 10.876], [8.8, 0.336, 4.985], [10.26, 9.312, 3.271], [1.452, 11.093, 4.005], [5.796, 10.965, 6.225], [5.238, 4.512, 10.615], [4.415, 3.333, 3.594], [10.054, 6.595, 3.123], [4.92, 5.394, 1.846], [4.035, 10.631, 4.258]], "Si": [[2.229, 8.347, 1.51], [4.391, 5.947, 5.799], [2.184, 4.244, 0.962], [9.933, 6.58, 7.385], [3.882, 3.228, 5.06], [4.719, 4.395, 9.076], [11.034, 7.907, 3.248], [10.318, 4.04, 8.677], [8.436, 6.533, 3.464], [8.234, 7.336, 0.641], [5.076, 0.382, 4.965], [10.504, 3.208, 0.607], [3.144, 7.038, 8.087], [4.739, 9.614, 8.986], [0.479, 11.026, 9.663], [7.093, 1.176, 10.792], [0.447, 8.409, 8.488], [2.821, 11.005, 3.185], [3.693, 5.846, 2.743], [7.712, 1.455, 4.599], [9.136, 3.678, 3.136]]}}, "structure_relaxed_by_dft": {"cubic_cell_side_angstrom": 11.222, "positions_angstrom": {"La": [[4.554, 6.925, 11.122], [5.581, 1.465, 7.942], [10.956, 10.109, 5.382], [7.468, 4.91, 6.314], [0.685, 5.098, 4.781], [0.307, 6.509, 10.926], [7.089, 8.839, 6.314], [9.286, 1.204, 7.395], [3.184, 0.226, 11.157], [7.672, 4.685, 10.23], [10.006, 10.791, 1.344], [8.379, 9.572, 9.561], [1.934, 1.805, 7.373], [5.182, 2.881, 1.506]], "O": [[0.725, 7.591, 4.505], [8.371, 6.931, 7.697], [10.577, 5.681, 8.629], [0.134, 0.681, 6.628], [7.915, 0.001, 0.253], [3.953, 6.173, 4.266], [3.449, 0.881, 2.211], [1.631, 7.248, 8.631], [5.714, 6.693, 6.283], [2.276, 8.095, 11.133], [9.295, 3.895, 1.537], [4.746, 4.339, 5.943], [9.223, 6.164, 0.149], [10.2, 3.718, 10.282], [6.152, 4.25, 8.257], [8.84, 10.007, 7.234], [8.142, 2.35, 3.294], [0.712, 10.448, 11.183], [0.706, 7.804, 1.863], [10.125, 0.077, 9.439], [8.937, 8.752, 0.572], [2.389, 4.921, 2.535], [5.45, 1.115, 10.854], [2.595, 9.792, 2.015], [4.549, 9.39, 10.56], [10.64, 1.694, 0.89], [7.627, 7.032, 2.149], [1.513, 1.001, 9.508], [4.255, 1.685, 5.663], [0.155, 3.199, 7.854], [7.488, 1.065, 9.151], [3.924, 8.381, 8.158], [10.593, 8.237, 9.636], [3.366, 7.362, 2.126], [6.252, 9.463, 8.506], [2.451, 5.456, 11.179], [3.017, 6.397, 6.55], [4.039, 11.059, 8.591], [7.375, 2.685, 0.121], [10.898, 7.898, 7.102], [0.555, 4.136, 0.995], [2.341, 3.458, 5.443], [3.839, 3.077, 8.58], [3.012, 2.931, 0.658], [9.989, 5.557, 6.115], [8.11, 4.893, 3.694], [3.957, 5.847, 8.858], [6.235, 0.879, 3.961], [8.799, 3.787, 8.154], [10.45, 3.621, 3.946], [7.41, 2.343, 5.928], [8.006, 7.256, 4.797], [0.998, 9.906, 8.457], [6.941, 7.157, 10.83], [8.814, 0.342, 4.932], [10.217, 9.253, 3.268], [1.391, 11.081, 3.956], [5.777, 10.907, 6.207], [5.242, 4.511, 10.577], [4.44, 3.327, 3.586], [10.027, 6.55, 3.101], [4.943, 5.391, 1.804], [3.977, 10.6, 4.259]], "Si": [[2.218, 8.336, 1.473], [4.407, 5.948, 5.781], [2.186, 4.244, 0.98], [9.907, 6.582, 7.354], [3.889, 3.216, 5.047], [4.711, 4.352, 9.046], [11.016, 7.857, 3.24], [10.32, 4.044, 8.661], [8.41, 6.511, 3.46], [8.201, 7.327, 0.641], [5.046, 0.356, 4.953], [10.479, 3.226, 0.625], [3.126, 7.0, 8.05], [4.7, 9.609, 8.969], [0.466, 10.997, 9.678], [7.098, 1.19, 10.765], [0.448, 8.398, 8.475], [2.78, 10.99, 3.167], [3.734, 5.865, 2.721], [7.686, 1.433, 4.574], [9.085, 3.66, 3.129]]}}, "run_times": ["melt and quench on the learned potential PET-MAD-S 1.6 (with VASP's single points, to correct its pressure), 6 runs (98 atoms): 3,628 to 8,881 s each on 4 vCPUs (AMD EPYC, Intel Xeon).", "r²SCAN+rVV10 relaxation in VASP, 6 runs (98 atoms): 406 to 2,047 s each on 16 vCPUs (AMD EPYC, Intel Xeon).", "r²SCAN response to a field in VASP, 4 runs (98 atoms): 1,529 to 2,501 s each on 16 vCPUs (AMD EPYC).", "r²SCAN response to a field in VASP (again, by damped steps, as the Born charges had missed their sum rule) (98 atoms): 1,460 s on 16 vCPUs (AMD EPYC).", "r²SCAN+rVV10 force constants in VASP, 4 runs (98 atoms): 522 to 1,142 s each on 16 vCPUs (AMD EPYC, Intel Xeon).", "r²SCAN+rVV10 elastic constants in VASP, 6 runs (98 atoms): 989 to 2,021 s each on 16 vCPUs (AMD EPYC, Intel Xeon).", "HSE06 levels in VASP, 4 runs (98 atoms): 249 to 378 s each on 16 vCPUs (AMD EPYC).", "r²SCAN optical spectrum in VASP, 4 runs (98 atoms): 576 to 745 s each on 16 vCPUs (AMD EPYC, Intel Xeon)."]}